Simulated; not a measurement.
{"formula": "In10SnS14", "space_group": "Pm", "property": "Bader charges", "method": {"name": "r²SCAN, with Bader's analysis of the density", "program": "our DFT code", "known_error": "In our tests on over 100 crystals, our DFT code's and VASP's mean charges of an element differed by 0.01 e in the median, and by about 0.3 e at most, in perchlorates, where our DFT code's match a calculation with all the electrons."}, "notes": ["Sites are numbered by element in the order of the structure's list, and are given only where an element's atoms differ by 0.05 e or more.", "A Bader charge is not an oxidation state: in a salt it's usually smaller, and in an alloy it also counts how the atoms share the space.", "Our own script averages the atoms' charges, and gives any maximum of the density on a bond between two like atoms of a non-metal or metalloid to those atoms.", "The values leave out spin–orbit coupling.", "The remaining notes are on the crystal's structure and ground state.", "The gap in r²SCAN is typically 20 to 30% too narrow, by our tests."], "caution": "The crystal's structure or ground state is in some doubt; see the notes after the results.", "values": {"mean_charges_e": {"In": 1.25, "Sn": 1.1, "S": -0.97}, "charges_of_unlike_sites_e": {"In1": 0.99, "In2": 1.43, "In3": 0.99, "In4": 1.43, "In5": 1.42, "In6": 1.44, "In7": 0.99, "In8": 1.4, "In9": 1.45, "In10": 0.98, "S1": -1.02, "S2": -0.88, "S3": -1.01, "S4": -0.87, "S5": -0.88, "S6": -0.96, "S7": -1.02, "S8": -0.95, "S9": -1.06, "S10": -0.91, "S11": -1.0, "S12": -0.98, "S13": -1.05, "S14": -1.03}, "mean_basin_volumes_Å3": {"In": 17.6, "Sn": 24.9, "S": 27.9}}, "structure": {"cell": {"a": 9.095, "b": 3.908, "c": 17.085, "beta": 101}, "sites": [["In", "1a", 0, 0, 0], ["In", "1a", -0.016, 0, 0.4886], ["In", "1a", 0.2064, 0, 0.9001], ["In", "1a", 0.3792, 0, 0.1496], ["In", "1a", 0.6779, 0, 0.6202], ["In", "1b", 0.0388, 0.5, 0.6953], ["In", "1b", 0.0978, 0.5, 0.238], ["In", "1b", 0.3504, 0.5, 0.5504], ["In", "1b", 0.6566, 0.5, 0.0471], ["In", "1b", 0.8253, 0.5, 0.2904], ["Sn", "1a", 0.6437, 0, 0.8233], ["S", "1a", 0.1682, 0, 0.6263], ["S", "1a", 0.2742, 0, 0.277], ["S", "1a", 0.4556, 0, 0.0052], ["S", "1a", 0.4779, 0, 0.4972], ["S", "1a", 0.7612, 0, 0.3713], ["S", "1a", 0.8379, 0, 0.1011], ["S", "1a", 0.8843, 0, 0.7513], ["S", "1b", 0.1238, 0.5, 0.4402], ["S", "1b", 0.1702, 0.5, 0.0963], ["S", "1b", 0.2582, 0.5, 0.8172], ["S", "1b", 0.5413, 0.5, 0.6838], ["S", "1b", 0.5716, 0.5, 0.1855], ["S", "1b", 0.7851, 0.5, 0.9212], ["S", "1b", 0.8375, 0.5, 0.5658]], "relaxed_in": "r²SCAN", "starting_structure": "a calculated one from the Materials Project"}, "ground_state": {"method": "r²SCAN", "program": "our DFT code", "energy_above_hull_meV_per_atom": 25, "magnetic_order": "none"}, "notes_on_the_results": {"notes": ["The remaining notes are on the crystal's structure and ground state.", "The crystal's relaxation moved far from the starting structure."]}, "run_times": {"this_property": ["Our DFT code, r²SCAN single point with Bader charges (25 atoms, 80 k-points): 29 s on 16 vCPUs (AMD EPYC)."]}}